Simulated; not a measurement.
{"formula": "ZrFeIrIn", "space_group": "F-43m", "property": "band gap", "method": {"name": "HSE06, without phonons or spin–orbit coupling", "program": "dft", "known_error": "In our tests HSE06 closed several narrow gaps, of up to 0.3 eV, and an optical one of 0.75 eV. A zero can also be false where the real crystal has a lower symmetry."}, "notes": ["The remaining notes are on the crystal's structure and ground state.", "r²SCAN puts the magnetic metals Cr, Fe and Co too low in energy beside many of their compounds, so one that has been made can seem unstable, most of all where that element is among its competing phases.", "A non-collinear magnetic order, of which none was calculated, may be lower.", "r²SCAN can give a metal moments that are too large, or that the real one lacks, and can choose the wrong order."], "caution": "The crystal's structure or ground state is in some doubt; see the notes after the results.", "values": {"band_gap_eV": 0.0}, "structure": {"cell": {"a": 6.464}, "sites": [["Zr", "4a", 0, 0, 0], ["Fe", "4c", 0.25, 0.25, 0.25], ["Ir", "4d", 0.75, 0.75, 0.75], ["In", "4b", 0.5, 0.5, 0.5]], "relaxed_in": "r²SCAN", "starting_structure": "a calculated one from the Alexandria database"}, "ground_state": {"method": "r²SCAN", "program": "dft", "energy_above_hull_meV_per_atom": 147, "band_gap_eV": 0.0, "band_gap_with_spin_orbit_eV": 0.0, "magnetic_order": "antiferromagnetic"}, "notes_on_the_results": {"notes": ["The bands touch, cross or nearly do, so any gap is under 0.05 eV.", "The band edges aren't followed once the gap has closed, so how far the bands overlap or have crossed is unknown.", "The remaining notes are on the crystal's structure and ground state.", "In its magnetic order, a distortion strains the crystal by up to 1.5%, which is averaged out in the structure that is given."]}, "run_times": {"this_property": ["HSE06 single point with band energies, 2 runs (8 atoms, 108 k-points, spin-polarised): 3.3 min (bands at 2 k-points) and 4.8 min (bands at 10 k-points) on 16 vCPUs (AMD EPYC).", "HSE06 single point (8 atoms, 108 k-points, spin-polarised): 80 s on 16 vCPUs (AMD EPYC).", "Together these used 2.5 vCPU-hours."]}}